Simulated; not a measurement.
{"material": "amorphous SiO₂/largely crystalline HfO₂ with an oxide layer of 50% Tl and 50% Y", "family": "dipole layers between amorphous silica and largely crystalline hafnia", "design": {"dopant": "Y", "codopant": "Tl", "share": 50}, "added_cations_1e14_per_cm2": {"Tl": 3.63, "Y": 3.63}, "method": "Learned potentials made this structure. NEP89 quenched the two films, and PET-MAD relaxed them, and then, with every mass set to 25 u, melted the middle of the stack at 5000 K, held it at 3200 K for 4.5 ps, cooled it to 1400 K in 9 ps and then to 100 K, and relaxed it. r²SCAN at 500 eV (PAW, Γ point, dipole correction) then relaxed it for up to 12 steps, towards 0.12 eV/Å. Atoms tagged 0 stayed where the potentials put them, and those tagged 2 moved as one body. The undoped stacks' and crystalline oxides' values were calculated beforehand in the DFT code, with the same PAW files. A threshold shift is the vacuum step of a blank, which is the same stack with a layer of HfO₂, less this stack's.", "check_against_measurements": "This method missed its check: for six elements, differences between mean shifts were 0.32 V off, where 0.25 was allowed and predicting no change gives 0.44. That supports a large change's direction, and not its size. The other quantities are unchecked. No measured shift was compared for Tl. Measured with Y alone, in other stacks: −0.14 V for 0.1 nm of its oxide, and −0.22 V for 0.7 nm (Zheng et al., IEEE Transactions on Electron Devices, 2022).", "limits": "There is no silicon channel, gate metal or fixed charge, and the layer was put at the interface by hand. The potentials have no explicit long-range electrostatics. PET-MAD's energies favour large dipoles more than r²SCAN's do, so it probably exaggerates differences between layers. The slab's free faces can set its gap. The melt's height is fixed by an assumed volume for each oxide, which the added thickness mostly repeats.", "note": "This is one small glass. Its step scatters from glass to glass by 0.6 to 1.2 V, depending on the layer, so only the mean of many is a prediction. A state's shares are as the DFT code divides it among the atoms, and another division would give other shares.", "zero_of_the_shifts": "The blank only adds HfO₂ to HfO₂, which should shift nothing, yet its vacuum step lies 0.26 ± 0.05 V from that of the stack with no layer, for an unknown cause. So the zero of these shifts is unsure by about that much, and those from the blank were mostly more negative than the measured ones.", "threshold_shift_of_all_cells_V": {"mean": -0.823, "standard_error": 0.08, "cells": 124, "mean_from_the_stack_with_no_layer": -0.56}, "r2SCAN": {"vacuum_step_hafnia_less_silica_eV": -0.327, "slab_gap_eV": 3.833, "highest_filled_state_shares": {"O": 0.88, "Si": 0.01, "Hf": 0.03, "Y": 0.02, "Tl": 0.07}, "lowest_empty_state_shares": {"O": 0.36, "Si": 0.04, "Hf": 0.01, "Y": 0.0, "Tl": 0.59}, "threshold_shift_V": -0.728, "largest_force_left_eV_per_angstrom": 0.101, "dopants": {"Tl": {"effective_coordination_number": 3.6, "oxygen_bond_angstrom": 2.622, "share_of_its_oxygens_on_Si": 0.67, "share_of_its_oxygens_on_Hf": 0.33}, "Y": {"effective_coordination_number": 5.01, "oxygen_bond_angstrom": 2.222, "share_of_its_oxygens_on_Si": 0.5, "share_of_its_oxygens_on_Hf": 0.6}}, "Si_O_Si_bridges": 42, "oxygens_on_one_Si": 12, "O_O_bonds": 0}, "structure_from_the_learned_potentials": {"cell_angstrom": [10.5, 10.5, 29.0], "elements": "O Si O O O Si Si Si Si O O Si O O Si O O Si O O O Si O O O O O Si Si Si O O O O O Si O Si O Si O O O Si Si O O O Si Si O O Si O Si O O O O O O Si O O Si O O O O O O Si Hf O O Hf O Hf O Hf O O Hf O Hf O O O O O Hf Hf Hf O O Hf O O O Hf O Hf O Hf O O O O Hf Hf Hf Hf O Hf O O O Hf O O O O O Hf O Hf O O O O Hf O O O O Hf O O O O O Hf O O O Y Y O O Tl O O O Tl Y O Y Tl O Tl", "tags": "0001011010000111101011011110001101000101110000011001111010000110010101112222112111222211111122212211222211112211122221122121221111122111212222111111111111111111", "positions_angstrom": [[9.705, 2.914, 5.221], [5.353, 4.503, 6.632], [2.316, 9.972, 5.746], [6.015, 4.273, 10.762], [0.91, 6.389, 7.562], [8.258, 8.261, 16.204], [5.401, 1.479, 11.305], [0.956, 6.766, 5.963], [3.225, 8.748, 13.933], [6.154, 0.969, 7.828], [7.594, 1.298, 5.659], [10.492, 2.656, 8.372], [0.578, 3.699, 7.276], [7.763, 8.859, 10.107], [6.78, 3.883, 12.187], [1.27, 6.945, 10.089], [2.34, 10.115, 10.132], [9.18, 1.547, 5.998], [4.846, 9.8, 9.944], [6.654, 5.392, 6.253], [0.122, 4.906, 11.529], [3.64, 9.858, 11.104], [1.204, 1.643, 8.75], [0.808, 10.406, 12.813], [6.634, 9.099, 12.541], [5.817, 2.565, 12.443], [8.289, 3.551, 11.706], [7.882, 5.614, 7.258], [3.874, 9.891, 6.283], [2.011, 6.292, 8.747], [10.321, 7.375, 12.349], [6.426, 6.514, 9.785], [5.508, 2.968, 6.115], [8.507, 9.534, 15.255], [10.183, 0.298, 5.648], [0.75, 9.684, 6.211], [4.953, 0.424, 5.58], [7.818, 7.354, 9.535], [9.308, 1.839, 7.596], [10.463, 6.51, 11.042], [10.332, 0.077, 10.205], [6.849, 4.821, 13.45], [0.666, 5.363, 5.139], [6.073, 1.426, 6.262], [3.725, 6.947, 6.445], [9.153, 5.271, 6.414], [5.13, 4.514, 8.253], [2.366, 4.802, 9.26], [9.808, 3.522, 11.218], [10.303, 4.247, 5.955], [4.221, 5.457, 5.988], [9.874, 3.39, 9.615], [1.09, 0.043, 9.211], [8.855, 10.342, 12.194], [6.316, 4.943, 9.347], [3.804, 10.355, 7.847], [10.443, 2.18, 11.856], [2.442, 7.147, 5.509], [4.506, 8.368, 6.208], [0.769, 9.697, 7.845], [0.193, 8.203, 5.746], [7.483, 9.822, 11.425], [6.792, 0.723, 10.928], [7.91, 7.113, 7.909], [4.909, 0.551, 8.796], [3.378, 8.717, 12.23], [7.689, 4.542, 8.479], [4.77, 1.871, 9.784], [3.37, 6.848, 8.041], [4.148, 0.676, 11.946], [9.101, 6.577, 10.149], [10.298, 0.538, 11.787], [0.882, 6.498, 23.422], [0.873, 2.496, 21.854], [0.881, 5.021, 22.038], [4.38, 1.244, 23.434], [6.056, 1.084, 19.897], [0.863, 7.597, 19.764], [2.631, 5.347, 23.854], [2.739, 4.803, 18.38], [6.246, 6.324, 20.042], [6.189, 8.84, 19.926], [6.129, 3.907, 22.328], [6.131, 0.096, 23.861], [0.878, 1.241, 23.434], [7.877, 10.274, 22.04], [6.096, 3.592, 20.234], [2.63, 3.648, 20.202], [2.742, 8.846, 20.145], [7.931, 0.635, 18.319], [6.133, 4.796, 18.571], [4.307, 2.173, 19.744], [7.88, 6.497, 23.425], [4.376, 7.745, 21.847], [0.88, 10.276, 22.033], [9.411, 4.641, 18.222], [2.628, 2.538, 23.809], [7.875, 2.497, 21.849], [9.532, 8.859, 20.196], [9.69, 10.22, 18.612], [6.132, 7.787, 23.802], [7.879, 1.246, 23.433], [4.38, 10.272, 22.045], [2.63, 3.906, 22.333], [9.578, 3.597, 20.123], [7.732, 3.428, 18.246], [6.733, 7.644, 15.894], [5.769, 5.176, 16.417], [6.129, 9.159, 22.33], [9.629, 9.162, 22.319], [6.032, 10.272, 18.196], [4.547, 6.759, 16.398], [8.279, 8.612, 17.836], [4.38, 6.492, 23.429], [2.623, 7.79, 23.799], [9.622, 2.542, 23.81], [7.875, 7.747, 21.84], [0.86, 2.326, 19.702], [9.387, 4.499, 16.276], [9.631, 5.352, 23.852], [4.379, 5.021, 22.039], [2.82, 5.758, 16.548], [9.63, 7.792, 23.79], [4.477, 7.581, 19.724], [4.376, 2.493, 21.849], [2.628, 9.158, 22.325], [3.922, 10.085, 14.507], [4.358, 3.542, 18.235], [2.392, 6.36, 19.588], [6.132, 0.139, 16.296], [7.923, 7.41, 19.612], [9.631, 0.098, 23.85], [6.13, 5.346, 23.853], [9.811, 6.353, 19.449], [0.7, 0.969, 18.077], [7.839, 2.116, 19.785], [2.625, 0.095, 23.853], [4.329, 0.843, 18.11], [7.879, 5.024, 22.037], [0.882, 7.746, 21.836], [6.126, 2.538, 23.804], [9.628, 3.909, 22.333], [7.776, 5.986, 18.074], [0.912, 3.891, 18.23], [4.478, 8.541, 17.838], [6.039, 9.369, 14.578], [2.533, 10.148, 18.306], [4.32, 7.616, 14.558], [4.501, 6.066, 18.409], [4.53, 1.941, 15.553], [9.676, 1.081, 20.11], [1.784, 8.348, 14.495], [0.737, 8.797, 18.192], [3.034, 3.051, 7.75], [7.682, 5.471, 15.378], [2.535, 1.144, 19.927], [10.269, 8.83, 13.896], [0.927, 5.445, 14.868], [9.26, 7.145, 15.586], [3.061, 4.9, 11.554]]}, "structure_after_r2SCAN": {"cell_angstrom": [10.5, 10.5, 29.0], "elements": "O Si O O O Si Si Si Si O O Si O O Si O O Si O O O Si O O O O O Si Si Si O O O O O Si O Si O Si O O O Si Si O O O Si Si O O Si O Si O O O O O O Si O O Si O O O O O O Si Hf O O Hf O Hf O Hf O O Hf O Hf O O O O O Hf Hf Hf O O Hf O O O Hf O Hf O Hf O O O O Hf Hf Hf Hf O Hf O O O Hf O O O O O Hf O Hf O O O O Hf O O O O Hf O O O O O Hf O O O Y Y O O Tl O O O Tl Y O Y Tl O Tl", "tags": "0001011010000111101011011110001101000101110000011001111010000110010101112222112111222211111122212211222211112211122221122121221111122111212222111111111111111111", "positions_angstrom": [[9.705, 2.914, 5.221], [5.353, 4.503, 6.632], [2.316, 9.972, 5.746], [6.004, 4.21, 10.71], [0.91, 6.389, 7.562], [8.244, 8.061, 16.0], [5.399, 1.439, 11.281], [0.956, 6.766, 5.963], [3.202, 8.557, 13.811], [6.154, 0.969, 7.828], [7.594, 1.298, 5.659], [10.492, 2.656, 8.372], [0.578, 3.699, 7.276], [7.806, 8.865, 10.036], [6.761, 3.844, 12.128], [1.268, 6.93, 10.079], [2.352, 10.117, 10.107], [9.18, 1.547, 5.998], [4.862, 9.774, 9.906], [6.654, 5.392, 6.253], [0.11, 4.885, 11.509], [3.653, 9.805, 11.06], [1.204, 1.643, 8.75], [0.793, 10.383, 12.794], [6.583, 9.067, 12.378], [5.818, 2.52, 12.416], [8.274, 3.495, 11.681], [7.882, 5.614, 7.258], [3.874, 9.891, 6.283], [2.011, 6.292, 8.747], [10.274, 7.366, 12.281], [6.434, 6.502, 9.796], [5.508, 2.968, 6.115], [8.494, 9.376, 15.118], [10.183, 0.298, 5.648], [0.75, 9.684, 6.211], [4.953, 0.424, 5.58], [7.825, 7.34, 9.527], [9.308, 1.839, 7.596], [10.454, 6.481, 11.002], [10.334, 0.07, 10.194], [6.81, 4.84, 13.332], [0.666, 5.363, 5.139], [6.073, 1.426, 6.262], [3.725, 6.947, 6.445], [9.153, 5.271, 6.414], [5.13, 4.514, 8.253], [2.355, 4.786, 9.22], [9.797, 3.501, 11.207], [10.303, 4.247, 5.955], [4.221, 5.457, 5.988], [9.867, 3.39, 9.604], [1.092, 0.043, 9.208], [8.823, 10.356, 12.147], [6.316, 4.939, 9.337], [3.804, 10.355, 7.847], [10.452, 2.166, 11.836], [2.442, 7.147, 5.509], [4.506, 8.368, 6.208], [0.769, 9.697, 7.845], [0.193, 8.203, 5.746], [7.487, 9.828, 11.339], [6.793, 0.729, 10.833], [7.91, 7.113, 7.909], [4.909, 0.551, 8.796], [3.361, 8.616, 12.114], [7.689, 4.542, 8.479], [4.717, 1.852, 9.787], [3.37, 6.848, 8.041], [4.178, 0.597, 11.938], [9.1, 6.529, 10.105], [10.282, 0.526, 11.778], [0.92, 6.194, 23.134], [0.911, 2.192, 21.566], [0.919, 4.718, 21.75], [4.418, 0.94, 23.146], [6.1, 0.804, 19.624], [0.893, 7.334, 19.475], [2.669, 5.044, 23.566], [2.774, 4.507, 18.096], [6.282, 6.042, 19.759], [6.21, 8.559, 19.668], [6.167, 3.604, 22.04], [6.169, -0.208, 23.572], [0.916, 0.937, 23.146], [7.915, 9.971, 21.752], [6.14, 3.301, 19.944], [2.684, 3.355, 19.911], [2.767, 8.553, 19.847], [7.972, 0.397, 18.035], [6.17, 4.522, 18.297], [4.334, 1.888, 19.465], [7.918, 6.193, 23.136], [4.414, 7.441, 21.558], [0.918, 9.972, 21.744], [9.47, 4.374, 17.975], [2.666, 2.234, 23.52], [7.913, 2.194, 21.56], [9.571, 8.58, 19.914], [9.714, 9.963, 18.341], [6.17, 7.483, 23.514], [7.917, 0.942, 23.144], [4.418, 9.968, 21.757], [2.668, 3.602, 22.044], [9.612, 3.309, 19.842], [7.783, 3.173, 17.953], [6.738, 7.428, 15.676], [5.81, 4.92, 16.173], [6.167, 8.855, 22.042], [9.667, 8.858, 22.03], [6.078, 10.017, 17.96], [4.572, 6.482, 16.156], [8.233, 8.376, 17.628], [4.418, 6.188, 23.141], [2.661, 7.486, 23.511], [9.66, 2.238, 23.522], [7.913, 7.443, 21.551], [0.903, 2.034, 19.415], [9.503, 4.297, 16.026], [9.669, 5.049, 23.564], [4.417, 4.717, 21.751], [2.863, 5.454, 16.265], [9.668, 7.489, 23.501], [4.507, 7.306, 19.444], [4.414, 2.19, 21.561], [2.666, 8.854, 22.036], [3.872, 9.88, 14.433], [4.406, 3.258, 17.946], [2.383, 6.069, 19.269], [6.137, -0.04, 16.072], [7.956, 7.123, 19.352], [9.669, -0.206, 23.562], [6.168, 5.042, 23.564], [9.847, 6.08, 19.17], [0.728, 0.696, 17.786], [7.879, 1.857, 19.497], [2.663, -0.208, 23.565], [4.351, 0.554, 17.866], [7.917, 4.721, 21.749], [0.92, 7.443, 21.547], [6.164, 2.235, 23.515], [9.666, 3.606, 22.045], [7.819, 5.72, 17.784], [0.953, 3.598, 17.961], [4.515, 8.256, 17.557], [5.995, 9.169, 14.415], [2.556, 9.868, 18.004], [4.308, 7.411, 14.348], [4.519, 5.779, 18.153], [4.467, 1.723, 15.374], [9.718, 0.798, 19.834], [1.771, 8.144, 14.376], [0.748, 8.524, 17.894], [3.023, 3.046, 7.714], [7.764, 5.285, 15.241], [2.558, 0.848, 19.646], [10.287, 8.765, 13.845], [0.951, 5.276, 14.627], [9.288, 6.987, 15.398], [3.015, 4.604, 11.54]]}, "run_times": ["melt and quench of 2 cells with the learned potential PET-MAD, 64 runs (160 atoms): 2,143 to 5,660 s each on 4 vCPUs (AMD EPYC, Intel Xeon).", "r²SCAN relaxation, 124 runs (160 atoms): 97 to 1,588 s each on 16 vCPUs (AMD EPYC, Intel Xeon).", "HSE06 single point, 4 runs (160 atoms): 531 to 1,010 s each on 16 vCPUs (AMD EPYC, Intel Xeon)."]}